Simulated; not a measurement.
{"series": "Scattering at the faces of NiAl (CsCl type), with about 8 O atoms on each nm², laid at random and annealed", "what_changes": "the face", "about": "These values are gathered from the members' own records, and the series may have further members that aren't given here. A pair of members is compared in the methods that have both. The methods disagree on it if two put it in opposite orders, each by more than any stated margin, and it's otherwise too close to tell if one is within that margin. Signs are counted likewise. A percentage is null where the mean size is within the margin. Agreement between methods doesn't show that they're right.", "quantities": [{"quantity": "drift_lost", "methods_and_checks": ["Plane-wave PAW DFT in the DFT code gave the probabilities with which the face reflects each Bloch state at the Fermi level of a half-infinite crystal into each other one. Boltzmann's equation then gave what that costs a current along the face, with the crystal's own band velocities and one mean free path for all states. Nothing is fitted. Structures were relaxed in r²SCAN (with rVV10 under a sheet), in cells about 1 nm wide, but for steps and ordered layers. A learned potential first relaxed any defects and roughness, and annealed or melted any cover that was laid at random, which may have ordered. All methods share those structures. Faces and their endings were chosen by their geometry, and not by their energies. drift_lost is 0 for a face that keeps every electron's velocity along it, and 1 for a diffuse one, and it passes 1 where electrons are turned back. One minus it is the specularity that gives a thick film the same resistivity under Fuchs' boundary condition on this crystal's own Fermi surface. That isn't the one that the free-electron formula would fit, nor the share that keeps its wavevector. The added resistivity times the thickness is for one such face on a film that is much thicker than the mean free path, and doesn't depend on that path. Both are means over the current's directions in the face, unless one is named. A point defect's cross-section is the rise in drift_lost over the flat bare face's, times the area for each defect. The atoms are frozen. Left out are roughness on scales beyond the cell, any conduction by surface states or by a covering layer itself, collisions while an electron lingers at the face, and a thin film's own quantised bands. This method missed its lab check. The main method differed from 14 measured rises in resistivity of thin single-crystal films, of 6 elemental metals, by a factor of 1.8 on average (all too low), with a guessed roughness or cover and the other face diffuse. In the one magnet it was over fourfold too low. It differed from 12 measured effects of covering or roughening a face by a factor of 2.0 on average, and on differences between one metal's covers did hardly better than predicting none. Nearly all of those measurements are from one laboratory. No compound has a firm check. Earlier calculations of scattering at faces missed too. For adsorbates in eight small cells, a cutoff of 570 eV, a thicker slab and a denser self-consistent mesh each moved drift_lost by at most 1.5%, four times the summed k-points by at most 3% (but one bare face's by 7%), and a deeper and finer relaxation by at most 6%. Cells 1.5 times as wide moved it by at most 3% for four rough faces and by +13% for an oxidised one, and raised four lone adsorbates' cross-sections by 0 to 23%. A smearing of 0.2 eV can itself change a face's reflections. Quantum wave packets, in tight-binding models fitted to DFT, were run on wide unrelaxed films 4 to 10 nm thick, with a lifetime of 15 fs. Their rise over the bulk's resistivity was the following multiple of this model's for the same finite film: 1.07 to 1.4 for rough Cu(111) and Cu(100), 1.4 to 1.6 for rough Rh(111), 1.6 to 2.4 for rough Mo(100), 0.8 to 0.9 for flat Cu(111), 1.2 to 1.3 for flat Rh(111), and 1.6 to 1.9 for flat Mo(100). On flat Cu(100) they gave a rise of 2 to 4%, where this model gives under 0.5%."], "members": [{"member": "NiAl(100), ending in Al", "r²SCAN": 0.769, "PBEsol": 0.756, "LAK": 0.761}, {"member": "NiAl(110)", "r²SCAN": 0.909, "PBEsol": 0.879, "LAK": 0.923}, {"member": "NiAl(111), ending in Al", "r²SCAN": 0.917, "PBEsol": 0.905, "LAK": 0.914}], "agreement": {"margin": 0.02, "all methods": {"on_each_member's_sign": {"agree": 3, "disagree": 0}, "on_each_pair's_order": {"agree": 2, "disagree": 0, "too_close_to_tell": 1}}, "PBEsol against r²SCAN": {"on_each_member's_sign": {"agree": 3, "disagree": 0}, "on_each_pair's_order": {"agree": 2, "disagree": 0, "too_close_to_tell": 1}, "mean_difference": -0.0183, "mean_absolute_difference_as_percent_of_the_mean_size": 2.1, "mean_absolute_difference_in_changes_between_members_as_percent_of_their_mean_size": 12.2}, "LAK against r²SCAN": {"on_each_member's_sign": {"agree": 3, "disagree": 0}, "on_each_pair's_order": {"agree": 2, "disagree": 0, "too_close_to_tell": 1}, "mean_difference": 0.001, "mean_absolute_difference_as_percent_of_the_mean_size": 1.0, "mean_absolute_difference_in_changes_between_members_as_percent_of_their_mean_size": 14.9}}}, {"quantity": "one face's added resistivity times the film's thickness, in µΩ cm nm", "methods_and_checks": ["Plane-wave PAW DFT in the DFT code gave the probabilities with which the face reflects each Bloch state at the Fermi level of a half-infinite crystal into each other one. Boltzmann's equation then gave what that costs a current along the face, with the crystal's own band velocities and one mean free path for all states. Nothing is fitted. Structures were relaxed in r²SCAN (with rVV10 under a sheet), in cells about 1 nm wide, but for steps and ordered layers. A learned potential first relaxed any defects and roughness, and annealed or melted any cover that was laid at random, which may have ordered. All methods share those structures. Faces and their endings were chosen by their geometry, and not by their energies. drift_lost is 0 for a face that keeps every electron's velocity along it, and 1 for a diffuse one, and it passes 1 where electrons are turned back. One minus it is the specularity that gives a thick film the same resistivity under Fuchs' boundary condition on this crystal's own Fermi surface. That isn't the one that the free-electron formula would fit, nor the share that keeps its wavevector. The added resistivity times the thickness is for one such face on a film that is much thicker than the mean free path, and doesn't depend on that path. Both are means over the current's directions in the face, unless one is named. A point defect's cross-section is the rise in drift_lost over the flat bare face's, times the area for each defect. The atoms are frozen. Left out are roughness on scales beyond the cell, any conduction by surface states or by a covering layer itself, collisions while an electron lingers at the face, and a thin film's own quantised bands. This method missed its lab check. The main method differed from 14 measured rises in resistivity of thin single-crystal films, of 6 elemental metals, by a factor of 1.8 on average (all too low), with a guessed roughness or cover and the other face diffuse. In the one magnet it was over fourfold too low. It differed from 12 measured effects of covering or roughening a face by a factor of 2.0 on average, and on differences between one metal's covers did hardly better than predicting none. Nearly all of those measurements are from one laboratory. No compound has a firm check. Earlier calculations of scattering at faces missed too. For adsorbates in eight small cells, a cutoff of 570 eV, a thicker slab and a denser self-consistent mesh each moved drift_lost by at most 1.5%, four times the summed k-points by at most 3% (but one bare face's by 7%), and a deeper and finer relaxation by at most 6%. Cells 1.5 times as wide moved it by at most 3% for four rough faces and by +13% for an oxidised one, and raised four lone adsorbates' cross-sections by 0 to 23%. A smearing of 0.2 eV can itself change a face's reflections. Quantum wave packets, in tight-binding models fitted to DFT, were run on wide unrelaxed films 4 to 10 nm thick, with a lifetime of 15 fs. Their rise over the bulk's resistivity was the following multiple of this model's for the same finite film: 1.07 to 1.4 for rough Cu(111) and Cu(100), 1.4 to 1.6 for rough Rh(111), 1.6 to 2.4 for rough Mo(100), 0.8 to 0.9 for flat Cu(111), 1.2 to 1.3 for flat Rh(111), and 1.6 to 1.9 for flat Mo(100). On flat Cu(100) they gave a rise of 2 to 4%, where this model gives under 0.5%."], "members": [{"member": "NiAl(100), ending in Al", "r²SCAN": 8.75, "PBEsol": 8.67, "LAK": 8.59}, {"member": "NiAl(110)", "r²SCAN": 12.58, "PBEsol": 12.1, "LAK": 12.85}, {"member": "NiAl(111), ending in Al", "r²SCAN": 14.48, "PBEsol": 14.16, "LAK": 14.49}], "agreement": {"margin": 0.3, "all methods": {"on_each_member's_sign": {"agree": 3, "disagree": 0}, "on_each_pair's_order": {"agree": 3, "disagree": 0}}, "PBEsol against r²SCAN": {"on_each_member's_sign": {"agree": 3, "disagree": 0}, "on_each_pair's_order": {"agree": 3, "disagree": 0}, "mean_difference": -0.293, "mean_absolute_difference_as_percent_of_the_mean_size": 2.5, "mean_absolute_difference_in_changes_between_members_as_percent_of_their_mean_size": 7.0}, "LAK against r²SCAN": {"on_each_member's_sign": {"agree": 3, "disagree": 0}, "on_each_pair's_order": {"agree": 3, "disagree": 0}, "mean_difference": 0.04, "mean_absolute_difference_as_percent_of_the_mean_size": 1.2, "mean_absolute_difference_in_changes_between_members_as_percent_of_their_mean_size": 7.5}}}]}